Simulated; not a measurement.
{"step": "Al(C2H5)2(dmap)* → Al(C2H5)(dmap)* + C2H5*", "abbreviations": {"dmap": "1-dimethylamino-2-propoxide, C5H12NO"}, "face": "θ-CuAl₂(001)", "about": "Part of a network of reactions for the thermal atomic layer deposition of CuAl2 on itself. The slab was cut from the crystal at rev-vdW-DF2's lattice (a = 6.044, c = 4.870 Å), and is 7.1 Å thick, with its lowest 55% of atoms held and Al outermost. In rev-vdW-DF2 it had the lowest surface energy of 29 endings of 9 low-index faces that aren't polar, each in its smallest cell, at chemical potentials midway between those of the film's equilibria with its two neighbouring solids. In rev-vdW-DF2's tests of this slab with Cl, CO and an adatom, a finer k-mesh than the energies' moved an energy of adsorption by up to 0.07 eV (5.8%), a wider cell (where the site was the same) by 0.02 eV (1.8%), and more held layers by 0.10 eV (8.0%), where the percentages are of those energies' mean size. The film is taken to be this form of the crystal, though it may grow in another, or be amorphous.", "method": "Plane-wave PAW DFT in our DFT code. rev-vdW-DF2 made the structures and vibrations, from starts that learned potentials proposed, and r²SCAN+rVV10, optB88-vdW and RPBE are single points on those structures. optB88-vdW is close kin to rev-vdW-DF2, so their agreement shows little, and RPBE has no dispersion, so it binds large fragments too weakly. A star marks what is adsorbed. Each fragment is alone in its cell on a clean face, where a film that grows is crowded and rough. Energies are electronic, with no zero-point energy unless they say so. The slab is Al80Cu30, with its lowest 60 atoms held, in a cell of 1.83 nm² by 27.5 Å, with a dipole correction. Its k-mesh is 2×2 shifted for structures and 3×3 for energies, which are extrapolated from a Gaussian smearing of 0.2 eV. Each energy had a search for lower electronic states. rev-vdW-DF2's also tested for a magnet, and the other methods have spin only where it found one. Wavenumbers are with the slab held still, so by the reduced mass the stretch of a bond to one of its atoms is too low, by up to about half where that atom is much the lighter. Reactants and products are each at their lowest found, and apart, from runs that aren't among those timed here. Free molecules and solids were relaxed in rev-vdW-DF2 too, in cells and meshes of their own, and each method has one cutoff for them and the slab. Atoms count as bonded within 1.22 times the sum of their covalent radii plus 0.1 Å, and hollows of different stacking aren't told apart.", "search": "The learned potential PET-MAD began 18 scans and 40 guesses with the bonds half made, and refined the lowest, which it also tried at 24 other places. Another learned potential climbed from 32 copies of the lowest tops. A second search began from a low pose of Al(C2H5)2(dmap)* that DFT had relaxed. DFT tried 6 of the lowest paths, and a lower one may exist. Moves between sites and conformers are taken to be faster than the step. One calculator jumped between all these structures, which is the likely cause of any warning on its trajectory's energy.", "known_errors": ["Against 15 barriers of small molecules on Ru, Rh, Ir and NiAl, derived from measurements (three are those of functionals that match molecular beams, one of them RPBE), the mean absolute error was 0.41 eV (46% of the mean size) in rev-vdW-DF2, 0.50 (55%) in r²SCAN+rVV10, 0.35 (39%) in optB88-vdW and 0.16 (18%) in RPBE. On average rev-vdW-DF2 put the 7 from the gas 0.56 eV (77%) too low, the 5 splittings on the surface 0.29 eV (31%) too low and the 3 recombinations 0.28 eV (22%) too high. In rev-vdW-DF2, 29 differences between them of over 0.2 eV (0.87 on average) were 58% off, and 86% had the right sign. So rev-vdW-DF2 missed our pass mark (0.2 eV and 25%, with differences under 50% off and 85% right in sign). RPBE met it. Trends between faces are barely tested. No measured case had a halogen, a precursor or a large ligand, or was on Mo or a silicide.", "In all 26 whole reactions that were checked against tabulated enthalpies (of metal halides, carbonyls and RuO₄), all four methods put the way from the gaseous precursor to the film too far uphill, by a mean 1.6 to 1.9 eV a molecule (47% to 57% of the mean size). Their spread doesn't show this error, and how it's shared among the steps is unknown.", "A random 162 steps were searched again on PET-MAD alone, about three times as hard and from another seed. In rev-vdW-DF2 its top was over 0.1 eV lower (about 14% of a typical barrier) in 24, and that much higher in 11. Only 10 of the lower ones were converged saddles that lead to the products, and those were at most 0.5 eV lower.", "As a test of the program alone, VASP made r²SCAN+rVV10 single points on the same structures for 1099 steps of smaller fragments without spin. Its barriers differed from our DFT code's by a mean 0.004 eV (0.6% of their mean size), and by at most 0.03."], "outcome": "The top is a saddle that was converged on DFT's forces, with a negative curvature along its mode. DFT relaxations from its two sides gave the structures before and after it. Those could stop at 0.05 eV/Å, so either may be a shelf and no true minimum.", "top_above_the_reactants_eV": {"rev-vdW-DF2": 0.5, "r²SCAN+rVV10": 0.52, "optB88-vdW": 0.5, "RPBE": 0.51, "range": "0.02 eV, 4% of their mean size (0.02 eV without RPBE)"}, "top_above_the_free_molecule_eV": {"rev-vdW-DF2": -1.31, "r²SCAN+rVV10": -1.4, "optB88-vdW": -1.43, "RPBE": 0.37, "range": "1.80 eV, 160% of their mean size (0.12 eV without RPBE)", "signs": "differ, but only by RPBE's"}, "reaction_energy_eV": {"rev-vdW-DF2": -0.15, "r²SCAN+rVV10": -0.06, "optB88-vdW": -0.15, "RPBE": -0.53, "range": "0.47 eV, 211% of their mean size (0.09 eV without RPBE)", "signs": "agree"}, "rates": {"about": "By transition-state theory, at kT/h over the highest in free energy of the top and the two sides, with no tunnelling, diffusion or count of equivalent paths. Where two fragments meet, a constant is per site, and is to be multiplied by both coverages. The adsorbate's atoms vibrate harmonically on a rigid slab, with imaginary modes and those under 50 cm⁻¹ raised to that, which understates the entropy of what is loosely bound.", "°C": [200, 300, 400], "forward": {"rev-vdW-DF2_zero_point_change_to_the_top_eV": -0.02, "rev-vdW-DF2_prefactor_over_the_top_at_300_°C_per_s": "3.4e+12", "log10_rate_constant_per_s": {"rev-vdW-DF2": [7.4, 8.3, 9.0], "r²SCAN+rVV10": [7.1, 8.1, 8.8], "optB88-vdW": [7.4, 8.3, 8.9], "RPBE": [7.3, 8.2, 8.9], "range": [0.3, 0.2, 0.2], "range_without_RPBE": [0.3, 0.2, 0.2]}}, "backward": {"rev-vdW-DF2_zero_point_change_to_the_top_eV": -0.01, "rev-vdW-DF2_prefactor_over_the_top_at_300_°C_per_s": "6.5e+11", "log10_rate_constant_per_s": {"rev-vdW-DF2": [5.1, 6.3, 7.1], "r²SCAN+rVV10": [5.7, 6.8, 7.6], "optB88-vdW": [5.0, 6.2, 7.0], "RPBE": [0.8, 2.7, 4.1], "range": [4.9, 4.1, 3.5], "range_without_RPBE": [0.7, 0.6, 0.6]}}, "from_the_gas": {"about": "Of an ideal gas that is trapped at every collision, and then either leaves or takes this step, on 15 sites a nm².", "collisions_per_site_and_s_at_10_Pa": [5900.0, 5400.0, 4900.0], "log10_chance_per_collision": {"rev-vdW-DF2": [0.0, 0.0, 0.0], "r²SCAN+rVV10": [0.0, 0.0, 0.0], "optB88-vdW": [0.0, 0.0, 0.0], "RPBE": [-10.9, -10.0, -9.4], "range": [10.9, 10.0, 9.4], "range_without_RPBE": [0.0, 0.0, 0.0]}}}, "in_rev-vdW-DF2": {"apart": {"Al(C2H5)2(dmap)*": "Al to 3 Al; O to 1 Al; N to 1 Al", "Al(C2H5)(dmap)*": "Al to 3 Al; O to 1 Al", "C2H5*": "C to 1 Al"}, "along_the_path": {"before": {"eV_against_the_top_on_the_structures_mesh": -0.51, "parting_Al1–C9_Å": 2.01, "bonded": "Al to 3 Al; O to 1 Al; N to 1 Al"}, "top": {"eV_against_the_top_on_the_structures_mesh": 0.0, "parting_Al1–C9_Å": 3.12, "bonded": "Al to 2 Al; C to 1 Al; O to 1 Al; N to 1 Al"}, "after": {"eV_against_the_top_on_the_structures_mesh": -0.25, "parting_Al1–C9_Å": 4.1, "bonded": "Al to 3 Al and 1 Cu; C to 1 Al; O to 1 Al; N to 1 Al"}}, "at_the_top": {"bonds_to_the_slab_Å": {"Al1–Al(s)": [2.49, 3.02], "C9–Al(s)": [2.05], "O22–Al(s)": [1.94], "N26–Al(s)": [2.24]}, "own_bonds_Å": {"Al1–C2": 1.98, "C2–C5": 1.54, "C9–C12": 1.53, "C16–C20": 1.53, "Al1–O22": 1.85, "C20–O22": 1.46, "C20–C23": 1.53, "C23–N26": 1.49, "N26–C27": 1.49, "N26–C31": 1.48}, "bader_charge_e": -1.44, "bader_charges_e": {"Al1": 1.1, "C2": -0.66, "C5": 0.03, "C9": -0.61, "C12": 0.02, "C16": 0.01, "C20": 0.47, "O22": -1.45, "C23": 0.28, "N26": -1.09, "C27": 0.27, "C31": 0.28}, "work_function_eV": {"clean": 4.06, "with_it": 3.18}, "largest_move_of_a_slab_atom_Å": 0.61, "wavenumbers_cm-1": "52i 38 61 63 70 78 80 104 117 134 145 166 180 193 208 212 218 220 231 237 242 280 300 315 330 358 411 432 442 479 510 565 567 572 619 801 825 869 881 895 909 916 933 979 980 983 1010 1021 1069 1076 1114 1136 1157 1162 1164 1196 1214 1220 1280 1297 1351 1352 1355 1364 1370 1380 1384 1396 1402 1415 1425 1426 1433 1435 1436 1440 1444 1444 1452 1453 2852 2879 2891 2901 2904 2909 2915 2918 2921 2936 2941 2942 2947 2970 2974 2987 2988 2992 3005 3020 3042 3072", "structure_Å": "Al1 0.00 0.00 2.07; C2 -0.29 0.79 3.87; H3 0.65 1.23 4.24; H4 -0.55 -0.02 4.57; C5 -1.39 1.87 3.87; H6 -2.35 1.47 3.51; H7 -1.13 2.71 3.20; H8 -1.56 2.28 4.87; C9 -2.01 -2.35 2.47; H10 -2.09 -3.41 2.75; H11 -1.11 -1.99 3.01; C12 -3.24 -1.59 2.98; H13 -3.31 -1.59 4.09; H14 -4.16 -2.03 2.59; H15 -3.23 -0.53 2.67; C16 3.03 -0.66 3.60; H17 2.53 0.30 3.75; H18 3.55 -0.92 4.54; H19 3.79 -0.53 2.81; C20 2.04 -1.75 3.21; H21 1.29 -1.88 4.01; O22 1.29 -1.33 2.03; C23 2.84 -3.05 3.06; H24 3.74 -2.87 2.44; H25 3.19 -3.26 4.09; N26 2.19 -4.29 2.55; C27 3.06 -5.42 2.98; H28 3.09 -5.47 4.08; H29 2.65 -6.36 2.57; H30 4.08 -5.27 2.58; C31 0.85 -4.48 3.13; H32 0.18 -3.68 2.78; H33 0.90 -4.47 4.23; H34 0.45 -5.44 2.79; Al(s) 1.67 -1.62 0.15; Al(s) -0.93 0.42 -0.20; Al(s) -1.77 -2.31 0.43; Al(s) 2.05 -4.53 0.33"}}, "notes": ["Whatever has over nine atoms other than H is in a wider cell than the rest. Each energy is taken against its own cell's clean slab.", "No barrier was sought between the gas and its adsorbed state."], "run_times": ["a search for a fragment's poses with the learned potential PET-MAD (144 atoms): 1,142 s on 16 vCPUs (AMD EPYC).", "a search for a step's saddles with the learned potential PET-MAD, 2 runs (144 atoms): 2,895 to 3,122 s each on 16 vCPUs (Intel Xeon).", "rev-vdW-DF2 search for a saddle and its ends in our DFT code, with the learned potential PET-MAD choosing the steps, 3 runs (144 atoms): 880 to 2,342 s each on 16 vCPUs (AMD EPYC, Intel Xeon).", "rev-vdW-DF2 relaxation of a slab in our DFT code (110 atoms): 31 s on 16 vCPUs (AMD EPYC).", "rev-vdW-DF2 single point on a slab in our DFT code, with a search for lower electronic states, 3 runs (110 to 144 atoms): 26 to 607 s each on 16 vCPUs (AMD EPYC, Intel Xeon).", "r²SCAN+rVV10 single point on a slab in our DFT code, with a search for lower electronic states, 2 runs (110 to 144 atoms): 165 to 511 s each on 16 vCPUs (AMD EPYC, Intel Xeon).", "optB88-vdW single point on a slab in our DFT code, with a search for lower electronic states, 2 runs (110 to 144 atoms): 61 to 95 s each on 16 vCPUs (AMD EPYC).", "RPBE single point on a slab in our DFT code, with a search for lower electronic states, 2 runs (110 to 144 atoms): 47 to 81 s each on 16 vCPUs (AMD EPYC).", "searches for saddles and their ends with a learned potential, and not DFT (144 atoms): 12 s on one shared H100.", "rev-vdW-DF2 force constants of an adsorbate by finite differences in our DFT code, 6 runs (144 atoms): 812 to 2,980 s each on 16 vCPUs (AMD EPYC, Intel Xeon)."]}